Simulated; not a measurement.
{"formula": "Ga2SnTe", "space_group": "I-42d", "property": "lattice thermal conductivity", "of": {"temperature_K": 300}, "method": {"name": "the phonons' Boltzmann equation with three-phonon, four-phonon and isotope scattering, and wave-like tunnelling between branches, on forces from r²SCAN+rVV10", "program": "The DFT code, phono3py 4.13 and FourPhonon 1.3, with our own scripts for the force constants", "known_error": "In our test of r²SCAN near 300 K on 44 crystals that are bonded in three dimensions, it lay typically 13% above single crystals' measured values and 50% above polycrystals', and one in ten was off by a factor of 2."}, "notes": ["The crystal is taken as perfectly ordered, and any mixing of its elements on one kind of site, as in a solid solution, would usually lower the conductivity, and greatly if their masses differ widely.", "The conductivity is a mean over directions, for the perfect lattice as it is at 0 K, whether or not that survives to this temperature.", "The force constants were fitted to the forces in 140 randomly displaced supercells, with Born charges found by perturbation theory with r²SCAN.", "The strongest bonds set the cubic forces' share, which says little of a loosely held atom.", "The carriers' medians are weighted by the heat that each mode carries, and that of the free path needn't be the product of the other two. These medians follow whichever modes still carry the heat, so more scattering can raise them.", "Branches are counted from the lowest at each wavevector.", "The phonons' mesh has 1,210 wavevectors, and a listed mode's share of the heat is that of all its equivalent wavevectors together. The modes nearest Γ also stand for the longer waves that the mesh misses, so their shares, and those of the lowest frequencies, depend on the mesh.", "Tunnelling between branches is in the conductivity, and is left out of the shares of the heat and of the medians.", "The grains' walls are taken to scatter every phonon. The values by axis within one grain have the bulk crystal's tunnelling.", "Wavevectors q are in the reciprocal axes of the conventional cell.", "The values leave out spin–orbit coupling.", "The remaining notes are on the crystal's structure and ground state.", "The ground state's two gaps alone don't show whether spin–orbit coupling has inverted the bands.", "With spin–orbit coupling a gap in r²SCAN+rVV10 is usually too narrow, unless the bands are inverted, so it needn't be nearer the real one than the gap without."], "caution": "Some of these results are doubtful; see the notes after them.", "values": {"conductivity_W_per_m_K": 9.3, "conductivity_by_axis_W_per_m_K": {"a": 9.7, "b": 9.7, "c": 8.5}, "isotopically_pure_conductivity_W_per_m_K": 9.5, "conductivity_in_100_nm_grains_W_per_m_K": 4.0, "conductivity_by_axis_within_one_100_nm_grain_W_per_m_K": {"a": 4.3, "b": 4.3, "c": 3.4}, "frequency_below_which_heat_is_carried_in_100_nm_grains_cm-1": {"50%": 54, "90%": 98}, "percent_of_heat_by_the_lowest_three_branches_in_100_nm_grains": 44, "lattice_thermal_diffusivity_mm2_per_s": 6.9, "isochoric_heat_capacity_MJ_per_m3_K": 1.35, "heat_carriers": {"median_free_path_nm": 150, "median_speed_km_per_s": 2.0, "median_lifetime_ps": 92, "percent_of_heat_capacity_that_carries_half_the_heat": 0.7}, "frequency_below_which_heat_is_carried_cm-1": {"50%": 29, "90%": 78}, "percent_of_heat_by_frequency_cm-1": {"0 to 20": 33, "20 to 30": 17, "30 to 40": 12, "40 to 50": 8, "50 to 60": 8, "60 to 70": 8, "70 to 80": 3, "80 to 90": 4, "90 to 100": 2, "over 100": 4}, "percent_of_heat_by_branch": {"1": 28, "2": 22, "3": 21, "4": 3, "5": 3, "6": 5, "7 to 24": 18}, "modes_that_carry_the_most_heat": [{"branch": 3, "at": "q = (1/11, 0, 0)", "equivalent_wavevectors": 4, "frequency_cm-1": 18, "speed_km_per_s": 3.6, "lifetime_ps": 390, "percent_of_heat": 5.7}, {"branch": 2, "at": "q = (1/11, 0, 0)", "equivalent_wavevectors": 4, "frequency_cm-1": 12, "speed_km_per_s": 2.4, "lifetime_ps": 720, "percent_of_heat": 4.6}, {"branch": 1, "at": "q = (1/11, 0, 0)", "equivalent_wavevectors": 4, "frequency_cm-1": 12, "speed_km_per_s": 2.4, "lifetime_ps": 590, "percent_of_heat": 3.6}, {"branch": 1, "at": "q = (1/11, 0, 1/5)", "equivalent_wavevectors": 8, "frequency_cm-1": 13, "speed_km_per_s": 1.7, "lifetime_ps": 550, "percent_of_heat": 3.4}, {"branch": 3, "at": "q = (0, 0, 1/5)", "equivalent_wavevectors": 2, "frequency_cm-1": 19, "speed_km_per_s": 3.6, "lifetime_ps": 400, "percent_of_heat": 3.2}, {"branch": 3, "at": "q = (1/11, 0, 1/5)", "equivalent_wavevectors": 8, "frequency_cm-1": 28, "speed_km_per_s": 3.8, "lifetime_ps": 99, "percent_of_heat": 2.9}, {"branch": 2, "at": "q = (1/11, 0, 1/5)", "equivalent_wavevectors": 8, "frequency_cm-1": 18, "speed_km_per_s": 2.4, "lifetime_ps": 240, "percent_of_heat": 2.8}, {"branch": 2, "at": "q = (1/11, 1/11, 1/5)", "equivalent_wavevectors": 8, "frequency_cm-1": 17, "speed_km_per_s": 1.8, "lifetime_ps": 380, "percent_of_heat": 2.2}], "heat_capacity_weighted_anharmonic_linewidth_percent_of_frequency": 1.2, "cubic_forces_at_classical_thermal_displacements_percent_of_harmonic": 19, "four_phonon_percent_of_heat_carrying_phonons_scattering": 13, "tunnelling_percent_of_conductivity": 2}, "structure": {"cell": {"a": 6.16, "c": 12.425}, "sites": [["Ga", "8d", 0.2319, 0.25, 0.125], ["Sn", "4a", 0, 0, 0], ["Te", "4b", 0, 0, 0.5]], "relaxed_in": "r²SCAN+rVV10", "starting_structure": "a calculated one from the Alexandria database"}, "ground_state": {"method": "r²SCAN+rVV10", "program": "dft", "energy_above_hull_meV_per_atom": 41, "magnetic_order": "none"}, "notes_on_the_results": {"notes": ["The conductivity would be 16% higher without four-phonon scattering, and unchanged in the relaxation-time approximation.", "Our own correction for the longest sound waves, which phono3py's mesh samples poorly, gives 14% of the conductivity.", "Tunnelling isn't calculated again for the mean values without four-phonon scattering, with one isotope of each element and in grains, but is held at 0.15 W/(m K).", "By the fitted force constants, the lowest optical mode at Γ is 48 cm⁻¹, moving the atoms mostly perpendicular to c, with 44% of its kinetic energy on Ga, 28% on Te and 27% on Sn; and the lowest mode of the waves that double the cell, at q = (1/2, 1/2, 0), is 37 cm⁻¹, moving the atoms mostly perpendicular to c, with 39% of its kinetic energy on Ga, 33% on Te and 28% on Sn. Under 40 cm⁻¹ the fit can be off by tens of cm⁻¹, and can hide a weak instability.", "A separate calculation of its harmonic spectrum, by frozen waves, found no imaginary mode at its own wavevectors.", "The remaining notes are on the crystal's structure and ground state.", "In r²SCAN+rVV10, a gap as narrow as this crystal's is often half the real one, or less."]}, "run_times": {"this_property": ["Drawing of randomly displaced supercells: 1 s on 4 vCPUs (Intel Xeon).", "r²SCAN+rVV10 single point, 39 runs: from 12 s (32 atoms, 16 k-points) to 2.2 min (40 atoms, 60 k-points) on 16 vCPUs, summing to 18 min.", "r²SCAN+rVV10 single point, 11 runs: from 3 s (40 atoms, 16 k-points) to 5 s (40 atoms, 60 k-points) on one H100 GPU, summing to 40 s.", "r²SCAN+rVV10 single point, 94 runs: from 31 s (24 atoms, 32 k-points) to 8.2 min (40 atoms, 24 k-points) on 4 vCPUs, summing to 2.5 h.", "r²SCAN DFPT permittivity and Born charges with their ground state (8 atoms, 144 k-points, further k-points of its own for the field's response): 2.6 min on 4 vCPUs (AMD EPYC 9R45).", "phono3py and FourPhonon, phonon Boltzmann transport with three-phonon scattering and randomly sampled four-phonon processes, after a fit of force constants to given forces (8 atoms, 1,210 three-phonon q-points): 2.4 min on 16 vCPUs (Intel Xeon).", "Together these used 16 vCPU-hours and 40 s of an H100."]}}